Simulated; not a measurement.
{"formula": "Ba3CaSb2O9", "space_group": "C2/c", "property": "Mössbauer parameters", "of": {"nucleus": "121Sb"}, "method": {"name": "r²SCAN", "program": "dft", "known_error": "In our tests its isomer shifts missed 16 measured ones by 0.5 mm/s on average, and its quadrupole couplings missed 83 measured ones of various elements, three of them Sb's, by 10% in the median."}, "notes": ["The parameters are for atoms at rest. Velocities are for the γ ray of 37.13 keV. The coupling is eQVzz, for the ground level's tabulated quadrupole moment Q of −543 mb (Stone, IAEA, INDC(NDS)-0833, 2021).", "The isomer shift is against InSb, from the density at the nucleus by a straight line that is fitted to the measured shifts of 16 sites. In our tests that line put InSb itself at +0.47 mm/s, and not at zero. How well it ranks similar crystals hasn't been tested.", "Spin–orbit coupling is left out, which can move the gradients at and beside Sb. In our tests it moved some heavy elements' by next to nothing, and Bi's in Bi₂Se₃ by over half.", "The remaining notes are on the crystal's structure and ground state.", "The gap in r²SCAN is typically 20 to 30% too narrow, by our tests."], "values": {"sites": {"Sb": {"isomer_shift_mm_per_s": 7.73, "quadrupole_coupling_mm_per_s": -1.28, "Vzz_1e21_V_per_m2": 2.93, "asymmetry": 0.65, "Vzz_axis": "at 44° to its shortest bond (to O)"}}}, "structure": {"cell": {"a": 6.023, "b": 10.402, "c": 14.898, "beta": 92.04}, "sites": [["Ba", "4e", 0, 0.0066, 0.25], ["Ba", "8f", 0.0094, 0.3331, 0.5917], ["Ca", "4a", 0, 0, 0], ["Sb", "8f", 0.0201, 0.3339, 0.1544], ["O", "4e", 0, 0.4803, 0.25], ["O", "8f", 0.0448, 0.1729, 0.0914], ["O", "8f", 0.1939, 0.4111, 0.4285], ["O", "8f", 0.2165, 0.2624, 0.2632], ["O", "8f", 0.2217, 0.0888, 0.8964]], "relaxed_in": "r²SCAN", "starting_structure": "a measured one from the Crystallography Open Database"}, "ground_state": {"method": "r²SCAN", "program": "dft", "energy_above_hull_meV_per_atom": 0, "magnetic_order": "none"}, "notes_on_the_results": {"notes": ["By Löwdin's projections, Sb's valence shell holds 0.97 s and 1.83 p electrons, of which the p orbital along the axis of Vzz holds 0.61 electrons, and the two across it 0.61 each on average. These counts move charge from anions to cations, so they compare only between sites with like neighbours, and to about 0.03 electron. In our tests an imbalance of under 0.2 electron followed the gradient poorly. In a few test crystals an s electron was worth about −19 mm/s of shift, and a p electron +1."]}, "run_times": {"this_property": ["r²SCAN single point with electric field gradients (30 atoms, 96 k-points): 16 s on 16 vCPUs (AMD EPYC).", "r²SCAN single point (30 atoms, 96 k-points): 25 s on 16 vCPUs (AMD EPYC).", "Together these used 11 vCPU-minutes."]}}